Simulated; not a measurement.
{"material": "amorphous Ge₃₈S₃₈Te₂₄", "nominal_atomic_percent": {"Ge": 38.0, "S": 38.0, "Te": 24.0}, "how_its_cells_were_made": "A learned potential (a NEP) cooled 6 melts of about 100 atoms (starting temperature 1200 K) at 0.7 K/ps, under 0.3 GPa, and another, PET-MAD, annealed them. VASP, in r²SCAN+rVV10 without spin, then relaxed each glass's atoms and volume at 0 K. The melts were cooled under a load, which was chosen to bring six trial glasses near their measured densities. So fast a quench leaves more disorder than a real glass has, and the composition may really crystallise or unmix.", "cell": "Number 4 of 6. One cell's values scatter about the glass's.", "atoms_in_the_cell": {"Ge": 38, "S": 38, "Te": 24}, "structure": {"method": "A learned potential's quench, last relaxed in r²SCAN+rVV10 by our DFT code.", "cubic_cell_side_angstrom": 14.166, "positions_angstrom": {"Ge": [[1.81, 11.96, 0.34], [4.4, 2.02, 5.43], [13.84, 4.26, 4.88], [7.76, 2.98, 14.06], [1.86, 8.85, 1.37], [4.79, 13.76, 5.31], [12.19, 13.85, 5.02], [4.12, 8.68, 6.12], [2.8, 7.5, 13.69], [2.27, 0.54, 12.5], [13.23, 1.67, 11.33], [7.4, 7.03, 7.63], [13.08, 14.04, 8.43], [9.52, 0.67, 6.27], [0.77, 6.64, 5.49], [9.02, 11.22, 13.98], [0.36, 2.17, 6.02], [7.36, 13.3, 12.11], [7.44, 8.19, 5.42], [6.41, 13.22, 8.76], [10.15, 9.99, 12.12], [1.72, 4.59, 12.9], [5.2, 5.3, 13.18], [14.14, 5.0, 0.77], [2.91, 0.61, 2.03], [11.2, 3.39, 12.58], [4.86, 9.35, 8.38], [10.56, 8.21, 6.56], [4.91, 10.68, 1.84], [11.2, 7.3, 12.22], [12.33, 9.01, 9.6], [6.01, 1.4, 11.96], [1.34, 8.37, 8.51], [7.13, 2.77, 7.91], [2.61, 13.6, 8.14], [11.24, 12.27, 3.28], [9.78, 0.08, 1.24], [3.06, 5.54, 8.33]], "S": [[12.09, 6.85, 10.23], [3.36, 7.95, 9.5], [12.4, 9.18, 7.39], [9.04, 9.72, 5.92], [6.88, 8.73, 9.07], [0.93, 12.97, 12.71], [2.61, 1.81, 0.15], [13.31, 2.03, 7.95], [5.69, 9.4, 4.67], [6.93, 11.28, 13.08], [11.4, 13.19, 7.11], [9.53, 13.47, 13.22], [2.96, 12.75, 5.94], [4.21, 14.09, 11.65], [11.87, 13.51, 1.48], [12.52, 1.76, 13.45], [9.08, 7.95, 12.01], [8.24, 12.88, 9.96], [0.5, 12.55, 8.19], [7.06, 5.11, 0.25], [9.61, 6.74, 7.95], [5.63, 1.22, 8.77], [11.12, 1.59, 4.77], [0.29, 9.53, 10.1], [6.1, 1.57, 0.12], [0.21, 0.15, 4.99], [1.39, 13.16, 2.19], [3.84, 11.34, 13.99], [12.18, 14.07, 10.48], [12.09, 9.16, 13.0], [3.37, 5.43, 0.46], [1.26, 6.85, 12.27], [0.66, 6.27, 8.08], [0.41, 10.26, 0.46], [2.97, 9.81, 2.97], [10.77, 10.52, 10.01], [1.26, 1.75, 10.9], [12.42, 3.66, 10.7]], "Te": [[8.29, 6.72, 3.48], [11.47, 4.59, 5.96], [4.23, 3.79, 11.37], [0.47, 6.98, 2.5], [8.69, 12.85, 3.14], [8.81, 2.72, 11.7], [9.65, 2.51, 8.28], [3.78, 6.13, 5.71], [9.57, 2.65, 1.71], [6.85, 12.52, 6.33], [11.83, 7.0, 4.63], [9.03, 8.98, 1.92], [13.46, 3.17, 2.5], [11.41, 5.52, 14.15], [6.01, 8.15, 1.08], [5.22, 13.72, 2.71], [1.69, 9.69, 6.29], [11.67, 9.76, 2.74], [4.4, 11.6, 9.67], [6.26, 5.06, 9.01], [6.83, 3.02, 5.34], [2.68, 2.58, 7.37], [5.23, 7.94, 12.61], [2.7, 2.71, 3.54]]}}, "density": {"method": "The volume that VASP's r²SCAN+rVV10 gave after the learned potential's quench.", "known_error": "It was about 4% under the measured density in 32 chalcogenide glasses and films.", "g_per_cm3": 4.11}, "thermal_conductivity": {"method": "Calculated by the harmonic theory of Allen and Feldman, in r²SCAN+rVV10 without spin, by our plane-wave PAW DFT code. That relaxed the cell's atoms again at its volume, to 0.003 eV/Å, and found its force constants by perturbation theory, at 300 eV and Γ. They were interpolated to 4×4×4 wavevectors, with the long-ranged forces of the Born charges. A mode's diffusivity sums its couplings to the others by the heat flux, and we gave that sum's delta function a Gaussian's standard deviation of 0.47 meV, which is four spacings of the lower half of the modes. The modes have Bose–Einstein statistics, and the structure is frozen at every temperature. Anharmonicity, the long free paths of sound waves, any electrons' heat and a film's interfaces are left out.", "known_error": "It usually reads low, and it failed its check on changes. For about 35 chalcogenide glasses and films at room temperature, it gave a median of about 0.75 of the measured value, and 0.6 to 1.15 for eight in ten. Most bulk selenides read about 0.7, as did Ge₂Sb₂Te₅, the best-measured film, while one laboratory's films and two Te-rich glasses mostly read high. It followed the changes among bulk Ge–Ga–Se glasses, but among like tellurides it did worse than assuming none. Other temperatures are unchecked, and many such glasses soften or crystallise below 600 K.", "at_300_k_w_per_m_k": 0.18, "along_x_y_and_z_at_300_k_w_per_m_k": [0.194, 0.186, 0.159], "by_temperature_w_per_m_k": {"100 K": 0.158, "150 K": 0.17, "200 K": 0.175, "250 K": 0.178, "300 K": 0.18, "400 K": 0.181, "500 K": 0.182, "600 K": 0.183}}, "dielectric_response": {"method": "Perturbation theory in r²SCAN+rVV10 by our DFT code, on one shifted k-point, with the ions' part from the harmonic modes at Γ. One soft mode can dominate that part in a cell.", "known_error": "These weren't checked against measurements, and defect levels in a quenched cell's gap can inflate them. In 99 chalcogenide cells the electronic constant was a median 6% above that of a method in VASP, and the static one 9%. In this cell, the program warned that the k-points may be too few for this response.", "electronic_dielectric_constant": 9.86, "static_dielectric_constant": 17.7, "mean_born_charges_e": {"Ge": 2.38, "S": -1.8, "Te": -0.93}}, "run_times": ["r²SCAN+rVV10 relaxation, perturbation theory with a field and Allen–Feldman sums in our DFT code (100 atoms): 739 s on 16 vCPUs (AMD EPYC)."]}